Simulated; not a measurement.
{"step": "CH2CNH* → CH2CN* + H*", "face": "HfN(100)", "about": "Part of a network of reactions for the thermal atomic layer deposition of HfN on itself. The slab was cut from the crystal at rev-vdW-DF2's lattice (a = 4.529 Å), and is 6.9 Å thick, with its lowest 50% of atoms held and Hf and N outermost. In rev-vdW-DF2 it had the lowest surface energy of 6 endings with the film's own formula, of 6 low-index faces that aren't polar, each in its smallest cell. In rev-vdW-DF2's tests of this slab with Cl, CO and an adatom, a finer k-mesh than the energies' moved an energy of adsorption by up to 0.02 eV (1.1%), a wider cell (where the site was the same) by 0.01 eV (0.6%), and more held layers by 0.07 eV (3.0%), where the percentages are of those energies' mean size. Its low work function can bring the program's warning of density in the vacuum, but 7.5 Å more vacuum moved the energies of NH₃, NH₂ and Br by at most 0.001 eV (0.1% of their binding). Vibrations are taken on a rigid slab, so by the reduced mass the stretch of a bond to one of its N, other than H's, can be a quarter or more too low.", "method": "Plane-wave PAW DFT in our DFT code. rev-vdW-DF2 made the structures and vibrations, from starts that learned potentials proposed, and r²SCAN+rVV10, optB88-vdW and RPBE are single points on those structures. optB88-vdW is close kin to rev-vdW-DF2, so their agreement shows little, and RPBE has no dispersion, so it binds large fragments too weakly. A star marks what is adsorbed. Each fragment is alone in its cell on a clean face, where a film that grows is crowded and rough. Energies are electronic, with no zero-point energy unless they say so. The slab is Hf40N40, with its lowest 40 atoms held, in a cell of 1.03 nm² by 25 Å, with a dipole correction. Its k-mesh is 2×2 shifted for structures and 3×3 for energies, which are extrapolated from a Gaussian smearing of 0.2 eV. Each energy had a search for lower electronic states. rev-vdW-DF2's also tested for a magnet, and the other methods have spin only where it found one. Wavenumbers are with the slab held still, so by the reduced mass the stretch of a bond to one of its atoms is too low, by up to about half where that atom is much the lighter. Reactants and products are each at their lowest found, and apart, from runs that aren't among those timed here. Free molecules and solids were relaxed in rev-vdW-DF2 too, in cells and meshes of their own, and each method has one cutoff for them and the slab. Atoms count as bonded within 1.22 times the sum of their covalent radii plus 0.1 Å, and hollows of different stacking aren't told apart.", "search": "The learned potential PET-MAD began 18 scans and 40 guesses with the bonds half made, and refined the lowest, which it also tried at 24 other places. Another learned potential climbed from 32 copies of the lowest tops. DFT tried 3 of the lowest paths, and a lower one may exist. Moves between sites and conformers are taken to be faster than the step. One calculator jumped between all these structures, which is the likely cause of any warning on its trajectory's energy.", "known_errors": ["Against 15 barriers of small molecules on Ru, Rh, Ir and NiAl, derived from measurements (three are those of functionals that match molecular beams, one of them RPBE), the mean absolute error was 0.41 eV (46% of the mean size) in rev-vdW-DF2, 0.50 (55%) in r²SCAN+rVV10, 0.35 (39%) in optB88-vdW and 0.16 (18%) in RPBE. On average rev-vdW-DF2 put the 7 from the gas 0.56 eV (77%) too low, the 5 splittings on the surface 0.29 eV (31%) too low and the 3 recombinations 0.28 eV (22%) too high. In rev-vdW-DF2, 29 differences between them of over 0.2 eV (0.87 on average) were 58% off, and 86% had the right sign. So rev-vdW-DF2 missed our pass mark (0.2 eV and 25%, with differences under 50% off and 85% right in sign). RPBE met it. Trends between faces are barely tested. No measured case had a halogen, a precursor or a large ligand, or was on Mo or a silicide.", "A random 162 steps were searched again on PET-MAD alone, about three times as hard and from another seed. In rev-vdW-DF2 its top was over 0.1 eV lower (about 14% of a typical barrier) in 24, and that much higher in 11. Only 10 of the lower ones were converged saddles that lead to the products, and those were at most 0.5 eV lower.", "As a test of the program alone, VASP made r²SCAN+rVV10 single points on the same structures for 1099 steps of smaller fragments without spin. Its barriers differed from our DFT code's by a mean 0.004 eV (0.6% of their mean size), and by at most 0.03."], "outcome": "The top is a saddle that was converged on DFT's forces, with a negative curvature along its mode. DFT relaxations from its two sides gave the structures before and after it. Those could stop at 0.05 eV/Å, so either may be a shelf and no true minimum.", "top_above_the_reactants_eV": {"rev-vdW-DF2": 1.12, "r²SCAN+rVV10": 1.21, "optB88-vdW": 1.14, "RPBE": 1.17, "range": "0.09 eV, 8% of their mean size (0.09 eV without RPBE)"}, "top_above_the_free_molecule_eV": {"rev-vdW-DF2": -1.4, "r²SCAN+rVV10": -1.82, "optB88-vdW": -1.57, "RPBE": -0.61, "range": "1.21 eV, 90% of their mean size (0.42 eV without RPBE)", "signs": "agree"}, "reaction_energy_eV": {"rev-vdW-DF2": -0.46, "r²SCAN+rVV10": -0.55, "optB88-vdW": -0.53, "RPBE": -0.61, "range": "0.15 eV, 28% of their mean size (0.09 eV without RPBE)", "signs": "agree"}, "rates": {"about": "By transition-state theory, at kT/h over the highest in free energy of the top and the two sides, with no tunnelling, diffusion or count of equivalent paths. Where two fragments meet, a constant is per site, and is to be multiplied by both coverages. The adsorbate's atoms vibrate harmonically on a rigid slab, with imaginary modes and those under 50 cm⁻¹ raised to that, which understates the entropy of what is loosely bound.", "°C": [200, 300, 400], "forward": {"rev-vdW-DF2_zero_point_change_to_the_top_eV": -0.19, "rev-vdW-DF2_prefactor_over_the_top_at_300_°C_per_s": "1.9e+13", "log10_rate_constant_per_s": {"rev-vdW-DF2": [3.3, 5.1, 6.4], "r²SCAN+rVV10": [2.3, 4.3, 5.7], "optB88-vdW": [3.1, 4.9, 6.2], "RPBE": [2.8, 4.7, 6.1], "range": [1.0, 0.8, 0.7], "range_without_RPBE": [1.0, 0.8, 0.7]}}, "backward": {"rev-vdW-DF2_zero_point_change_to_the_top_eV": -0.05, "rev-vdW-DF2_prefactor_over_the_top_at_300_°C_per_s": "2.9e+12", "log10_rate_constant_per_s": {"rev-vdW-DF2": [-3.9, -1.1, 1.0], "r²SCAN+rVV10": [-5.8, -2.6, -0.3], "optB88-vdW": [-4.9, -1.9, 0.3], "RPBE": [-5.9, -2.7, -0.4], "range": [2.0, 1.6, 1.4], "range_without_RPBE": [1.9, 1.5, 1.3]}}, "from_the_gas": {"about": "Of an ideal gas that is trapped at every collision, and then either leaves or takes this step, on 15 sites a nm².", "collisions_per_site_and_s_at_10_Pa": [13000.0, 11000.0, 11000.0], "log10_chance_per_collision": {"rev-vdW-DF2": [0.0, 0.0, 0.0], "r²SCAN+rVV10": [0.0, 0.0, 0.0], "optB88-vdW": [0.0, 0.0, 0.0], "RPBE": [0.0, 0.0, -0.1], "range": [0.0, 0.0, 0.1], "range_without_RPBE": [0.0, 0.0, 0.0]}}}, "in_rev-vdW-DF2": {"apart": {"CH2CNH*": "C to 1 Hf (×2); N to 1 Hf", "CH2CN*": "C to 1 Hf; N to 1 Hf", "H*": "H to 1 Hf"}, "along_the_path": {"before": {"eV_against_the_top_on_the_structures_mesh": -0.75, "parting_N5–H6_Å": 1.03, "bonded": "C to 1 Hf; C to 2 Hf; N to 1 Hf"}, "top": {"eV_against_the_top_on_the_structures_mesh": 0.0, "parting_N5–H6_Å": 1.38, "bonded": "C to 1 Hf (×2); N to 1 Hf; H to 1 Hf"}, "after": {"eV_against_the_top_on_the_structures_mesh": -1.54, "parting_N5–H6_Å": 3.4, "bonded": "C to 1 Hf; N to 1 Hf; H to 1 Hf"}}, "at_the_top": {"bonds_to_the_slab_Å": {"C1–Hf(s)": [2.46], "C4–Hf(s)": [2.52], "N5–Hf(s)": [2.21], "H6–Hf(s)": [2.22]}, "own_bonds_Å": {"C1–H2": 1.1, "C1–H3": 1.11, "C1–C4": 1.41, "C4–N5": 1.25}, "bader_charge_e": -1.17, "bader_charges_e": {"C1": -0.28, "H2": 0.01, "H3": 0.0, "C4": 0.44, "N5": -1.18, "H6": -0.17}, "work_function_eV": {"clean": 2.87, "with_it": 3.47}, "d_band_centre_of_the_bonded_atoms_when_clean_eV": 1.44, "largest_move_of_a_slab_atom_Å": 0.21, "wavenumbers_cm-1": "1034i 115 165 193 299 351 404 530 592 791 859 980 1009 1043 1373 1703 2879 3004", "structure_Å": "C1 0.00 0.00 2.40; H2 0.72 -0.69 2.87; H3 0.07 1.02 2.82; C4 -1.31 -0.48 2.26; N5 -2.52 -0.19 2.08; H6 -2.93 1.13 1.98; Hf(s) 0.64 -0.05 0.02; Hf(s) -2.39 -1.09 0.07; Hf(s) -3.38 1.98 -0.02"}}, "notes": ["No barrier was sought between the gas and its adsorbed state."], "run_times": ["a search for a fragment's poses with the learned potential PET-MAD (86 atoms): 261 s on 16 vCPUs (Intel Xeon).", "a search for a step's saddles with the learned potential PET-MAD (86 atoms): 732 s on 16 vCPUs (Intel Xeon).", "rev-vdW-DF2 search for a saddle and its ends in our DFT code, with the learned potential PET-MAD choosing the steps, 2 runs (86 atoms): 1,728 to 2,960 s each on 16 vCPUs (AMD EPYC, Intel Xeon).", "rev-vdW-DF2 relaxation of a slab in our DFT code (80 atoms): 41 s on 16 vCPUs (AMD EPYC).", "rev-vdW-DF2 single point on a slab in our DFT code, with a search for lower electronic states, 3 runs (80 to 86 atoms): 50 to 641 s each on 16 vCPUs (AMD EPYC, Intel Xeon).", "r²SCAN+rVV10 single point on a slab in our DFT code, with a search for lower electronic states, 2 runs (80 to 86 atoms): 185 to 399 s each on 16 vCPUs (AMD EPYC, Intel Xeon).", "optB88-vdW single point on a slab in our DFT code, with a search for lower electronic states, 2 runs (80 to 86 atoms): 68 to 72 s each on 16 vCPUs (AMD EPYC).", "RPBE single point on a slab in our DFT code, with a search for lower electronic states, 2 runs (80 to 86 atoms): 60 to 88 s each on 16 vCPUs (AMD EPYC).", "searches for saddles and their ends with a learned potential, and not DFT (86 atoms): 17 s on one shared H100.", "rev-vdW-DF2 force constants of an adsorbate by finite differences in our DFT code (86 atoms): 1,330 s on 16 vCPUs (Intel Xeon)."]}